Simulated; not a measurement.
{"formula": "C32H40Cl4N2Pd", "space_group": "P-1", "property": "Bader charges", "method": {"name": "r²SCAN+rVV10, with Bader's analysis of the density", "program": "our DFT code", "known_error": "In our tests on over 100 crystals, our DFT code's and VASP's mean charges of an element differed by 0.01 e in the median, and by about 0.3 e at most, in perchlorates, where our DFT code's match a calculation with all the electrons."}, "notes": ["Sites are numbered by element in the order of the structure's list, and are given only where an element's atoms differ by 0.05 e or more.", "A Bader charge is not an oxidation state: in a salt it's usually smaller, and in an alloy it also counts how the atoms share the space.", "Our own script averages the atoms' charges, and gives any maximum of the density on a bond between two like atoms of a non-metal or metalloid to those atoms.", "The remaining notes are on the crystal's structure and ground state.", "In a crystal of molecules, the gap in r²SCAN+rVV10 was typically 35 to 45% narrower than by G₀W₀ in our tests."], "structure": {"cell": {"a": 8.571, "b": 9.723, "c": 11.038, "alpha": 64.19, "beta": 82.35, "gamma": 65.24}, "sites": [["N", "2i", 0.2993, 0.3351, 0.9168], ["H", "2i", 0.0359, 0.878, 0.6322], ["H", "2i", 0.0464, 0.39, 0.9787], ["H", "2i", 0.064, 0.5118, 0.8051], ["H", "2i", 0.0772, 0.125, 0.1498], ["H", "2i", 0.0982, 0.2982, 0.8624], ["H", "2i", 0.0977, 0.5795, 0.3847], ["H", "2i", 0.1187, 0.1622, 0.5163], ["H", "2i", 0.177, 0.8168, 0.3136], ["H", "2i", 0.1961, 0.3447, 0.613], ["H", "2i", 0.2579, 0.4776, 0.0265], ["H", "2i", 0.2722, 0.583, 0.8506], ["H", "2i", 0.3377, 0.0841, 0.0168], ["H", "2i", 0.3693, 0.8174, 0.4625], ["H", "2i", 0.3867, 0.2057, 0.4448], ["H", "2i", 0.388, 0.1967, 0.8013], ["H", "2i", 0.4628, 0.4252, 0.955], ["H", "2i", 0.481, 0.5765, 0.6847], ["H", "2i", 0.4651, 0.7282, 0.1743], ["H", "2i", 0.5028, 0.206, 0.2265], ["H", "2i", 0.5071, 0.1304, 0.0464], ["Pd", "1a", 0, 0, 0], ["C", "2i", 0.0802, 0.1438, 0.3361], ["C", "2i", 0.113, 0.3881, 0.8883], ["C", "2i", 0.1439, 0.1461, 0.2129], ["C", "2i", 0.167, 0.1662, 0.4194], ["C", "2i", 0.1764, 0.5807, 0.453], ["C", "2i", 0.2232, 0.7145, 0.4121], ["C", "2i", 0.2323, 0.4496, 0.5797], ["C", "2i", 0.2949, 0.1715, 0.1714], ["C", "2i", 0.3181, 0.1902, 0.3792], ["C", "2i", 0.3305, 0.7142, 0.4962], ["C", "2i", 0.3251, 0.4647, 0.9389], ["C", "2i", 0.3387, 0.4493, 0.6654], ["C", "2i", 0.3679, 0.168, 0.0411], ["C", "2i", 0.3823, 0.1922, 0.2563], ["C", "2i", 0.3904, 0.581, 0.6217], ["C", "2i", 0.4017, 0.3042, 0.7996], ["Cl", "2i", 0.1639, 0.0461, 0.8124], ["Cl", "2i", 0.2054, 0.7282, 0.0945]], "relaxed_in": "r²SCAN+rVV10", "starting_structure": "a measured one from the Crystallography Open Database"}, "values": {"mean_charges_e": {"N": -1.0, "H": 0.07, "Pd": 0.63, "C": 0.02, "Cl": -0.57}, "charges_of_unlike_sites_e": {"H1": 0.07, "H2": 0.05, "H3": 0.08, "H4": 0.07, "H5": 0.12, "H6": 0.07, "H7": 0.08, "H8": 0.08, "H9": 0.06, "H10": 0.09, "H11": 0.07, "H12": 0.07, "H13": 0.04, "H14": 0.05, "H15": 0.07, "H16": 0.08, "H17": 0.05, "H18": 0.11, "H19": 0.06, "H20": 0.09, "C1": -0.04, "C2": 0.22, "C3": -0.07, "C4": -0.04, "C5": -0.03, "C6": -0.03, "C7": -0.05, "C8": -0.03, "C9": -0.04, "C10": -0.04, "C11": 0.23, "C12": -0.02, "C13": 0.22, "C14": -0.05, "C15": -0.05, "C16": 0.2}, "mean_basin_volumes_Å3": {"N": 7.2, "H": 6.1, "Pd": 19.1, "C": 10.5, "Cl": 31.1}}, "ground_state": {"method": "r²SCAN+rVV10", "program": "our DFT code", "energy_above_hull_meV_per_atom": 140, "magnetic_order": "none"}, "run_times": {"this_property": ["Our DFT code, r²SCAN+rVV10 single point with Bader charges (79 atoms, 60 k-points): 59 s on 16 vCPUs (Intel Xeon)."]}}